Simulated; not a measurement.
{"formula": "Sc5Pd2Bi", "space_group": "I4/mcm", "property": "relaxed structure and formation energy", "method": {"name": "r²SCAN", "program": "our DFT code", "known_error": "On alloys and other crystals with few anions or none in our tests, it missed measured formation enthalpies by 0.05 eV per atom and volumes by 1.5% on average. Its competing phases and elements may have used any of our builds. Put on one zero, their energies agreed within 0.13 meV per atom in nine of ten, but about one magnetic run in fifty ended in another state."}, "notes": ["A learned potential took the relaxation's first steps, and DFT finished it. No distortion of lower symmetry was looked for, except any that an order of spins or orbitals brings, so the crystal may be unstable against one.", "The values with spin–orbit coupling rest on a further run, with no atom moved. All the others leave it out. In our tests on six compounds, our DFT code and VASP differed by 0.01 eV per atom on average in the coupling's effect on the formation energy.", "The hull is built from a list of measured and predicted phases of these elements, in the same method. Most of those were relaxed by a learned potential and then loosely by DFT, which in a few left the potential's cell as it was.", "In our tests the cohesive energies of 22 transition metals missed by 0.4 eV per atom on average, and a compound carries its elements' errors in proportion.", "Without spin–orbit coupling, which lowers free atoms of Tl, Pb, Bi and Po, the cohesive energy is too high.", "The states at the Fermi level are averaged over about 0.1 eV.", "A label such as Sc1 counts that element's sites, in the structure's order.", "The formation energy is relative to hcp Sc (ferromagnetic in r²SCAN, unlike the real metal; the moments lower that metal by about 40 meV per Sc atom), fcc Pd (ferromagnetic in r²SCAN, unlike the real metal; the moments lower that metal by about 10 meV per Pd atom) and rhombohedral Bi.", "Our list of phases has no other structure of this formula, so none was compared."], "values": {"formation_energy_eV_per_atom": -0.688, "energy_above_hull_meV_per_atom": 35, "cohesive_energy_eV_per_atom": 4.52, "band_gap_eV": 0.0, "states_at_fermi_level_per_eV_per_atom": 0.64, "unenhanced_sommerfeld_coefficient_mJ_per_K2_per_mol_of_atoms": 1.51, "density_g_per_cm3": 6.23, "volume_Å3_per_atom": 21.55, "magnetic_order": "none", "formation_energy_with_spin_orbit_eV_per_atom": -0.675, "band_gap_with_spin_orbit_eV": 0.0, "states_at_fermi_level_with_spin_orbit_per_eV_per_atom": 0.64, "dimensions_of_bonding": 3, "is_polar": false, "nearest_neighbours_Å": {"Sc–Pd": 2.81, "Sc–Bi": 3.1}, "neighbours": {"Sc1": "4 Pd at 2.83 Å, 2 Bi at 3.23 Å and 8 Sc at 3.33 Å", "Sc2": "3 Pd (2 at 2.81 and 1 at 2.84 Å), 2 Bi at 3.10 Å and 6 Sc at 3.14 to 3.55 Å", "Pd": "8 Sc (4 at 2.81, 2 at 2.83 and 2 at 2.84 Å) and 1 Pd at 2.88 Å", "Bi": "10 Sc (8 at 3.10 and 2 at 3.23 Å)"}, "lowest_mixture_of_other_formulas": [{"formula": "Sc2Bi", "space_group": "P4/nmm", "share_of_atoms": 0.375, "formation_energy_eV_per_atom": -0.66, "structure_is_by_analogy": true}, {"formula": "Sc2Pd", "space_group": "Fd-3m", "share_of_atoms": 0.375, "formation_energy_eV_per_atom": -0.662, "structure_is_from": "the Materials Project"}, {"formula": "ScPd", "space_group": "Pm-3m", "share_of_atoms": 0.25, "formation_energy_eV_per_atom": -0.908, "structure_is_from": "the Materials Project"}], "energy_above_that_mixture_meV_per_atom": 35}, "structure": {"cell": {"a": 7.309, "c": 12.906}, "sites": [["Sc", "4c", 0, 0, 0], ["Sc", "16l", 0.1518, 0.6518, 0.1425], ["Pd", "8h", 0.3606, 0.8606, 0], ["Bi", "4a", 0, 0, 0.25]], "relaxed_in": "r²SCAN", "before_relaxation": {"source": "a calculated one, made by putting other elements into a structure from the Materials Project or the Crystallography Open Database and relaxing it with the learned potential PET-OMat", "space_group": "I4/mcm", "cell": {"a": 7.358, "c": 12.966}, "sites": [["Sc", "4c", 0, 0, 0], ["Sc", "16l", 0.1534, 0.6534, 0.1417], ["Pd", "8h", 0.3613, 0.8613, 0], ["Bi", "4a", 0, 0, 0.25]]}}, "notes_on_the_results": {"notes": ["No lower state came from starting with parallel or opposed spins."]}, "run_times": {"relaxation_and_ground_state": ["The learned potential PET-MAD, first guess at the structure, which DFT may not use (16 atoms): 20 s on 4 vCPUs (AMD EPYC).", "Our DFT code, r²SCAN single point, 12 runs: from 8 s (16 atoms, 5×5×5 k-mesh, light settings) to 2.9 min (32 atoms, 64 k-points, spin-polarised, light settings) on 4 vCPUs, summing to 10 min.", "Our DFT code, r²SCAN relaxation (16 atoms, 5×5×5 k-mesh, 6 steps): 29 s on 4 vCPUs (AMD EPYC 9R45).", "Our DFT code, r²SCAN single point with band energies (16 atoms, 147 k-points, bands at 70 k-points): 58 s on 4 vCPUs (Intel Xeon 6975P-C).", "Our DFT code, r²SCAN single point with density of states (16 atoms, 75 k-points, 600-point k-mesh for the density of states): 17 s on 4 vCPUs (AMD EPYC 9R45).", "Our DFT code, r²SCAN+SOC single point with density of states (16 atoms, 75 k-points, 600-point k-mesh for the density of states): 31 s on 16 vCPUs (AMD EPYC).", "Together these used 58 vCPU-minutes."]}}